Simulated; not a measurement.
{"defect": "Al in place of Hf", "place": "9.3 Å from the electrode's outer plane at interface 1 and 2.9 Å from the boundary between the oxides, in the amorphous HfO₂", "stack": "amorphous HfO₂ and amorphous SiO₂ between TiN(001) electrodes with 1.7 more O per nm²", "series": ["Al in place of the oxide's cation, in a stack of amorphous HfO₂ and amorphous SiO₂ between TiN(001) electrodes with 1.7 more O per nm², by its depth"], "model": "The clean cell has 311 atoms and an area of 116 Å², with sides of 10.8 and 10.8 Å. It repeats the electrode and the oxide with no vacuum, so it's a shorted capacitor with two interfaces, whose outer planes of metal are 23.0 Å apart. The amorphous HfO₂ lies at interface 1 and reaches 12.2 Å from it, and the amorphous SiO₂ at interface 2. The electrode is 5 atomic planes of rock-salt TiN(001). It has r²SCAN's lattice. The oxide has 2 O atoms beyond its formula for each interface. So thin a glass lies partly in layers along the electrodes. The clean stack has fields of its own, which a charged defect feels: its bands fall towards the boundary between the oxides from both sides, by about 1.2 eV through the SiO₂. The learned potential PET-MAD melted the oxide and cooled it over 19 ps to its bulk's density, with springs that kept the electrode whole, the silica fully bonded and the layers from mixing. r²SCAN took the lowest of 3 such stacks, tried 56 local disturbances on it (none of the last round lowered it by over 0.06 eV), and relaxed its atoms and period. It is one model, and a real interface has many structures. A barrier comes from a straight line through the oxide's inner potentials, extended towards the metal, though in a glass they can bend. ", "method": "Plane-wave PAW DFT, with waves that fade out about a cutoff of 510 eV and end at 561, a shifted 2×2×1 k-mesh and 0.2 eV of Gaussian smearing, extrapolated to none. The meta-GGA r²SCAN and the screened hybrid HSE06 each relaxed all the atoms, and the meta-GGA LAK is a single point on r²SCAN's structures. Each functional's last run had a search for lower electronic states, and a free spin unless a note says otherwise. A hybrid gives the oxide the widest gap of these, and is the least suited to the metal. The learned potential PET-MAD relaxed 27 starts at this site. r²SCAN relaxed 4 of the resulting forms, and then the lowest with its ions moved as for a higher and a lower charge. HSE06 began from r²SCAN's lowest, from any near rival of another charge, and with those moves if a level lay near the Fermi level. Before r²SCAN's lowest form was chosen, another learned potential relaxed 64 distortions of the best so far, and r²SCAN relaxed 1 of the new forms that it gave. The lattice is the clean stack's. Every formation energy includes r²SCAN's step to a 4×4×1 mesh, which is +0.00 eV. The oxide's band edges are its bulk's in the same functional, lined up by the potential at its inner atoms. A glass's lie in the tails of its bands. The cell is neutral, so any charge on the defect comes from the electrodes, whose Fermi level sets it. Every value is for this cell's 8.6 × 10¹³ defects per cm², with no correction to a lone defect. Inside the oxide that density favours smaller charges, lowers a positive defect's levels and raises a negative one's. No value has vibrations or temperature.", "known_errors": "Against 10 measured barriers for electrons, in stacks with stoichiometric interfaces, HSE06 was 1.34 eV off on average (42% of their size), mostly too low. That failed our check, as it did no better between like cases than predicting no change. Against 8 measured barriers for electrons, in stacks with oxidised interfaces, HSE06 was 0.80 eV off on average (25% of their size), mostly too low. That failed our check, as it did no better between like cases than predicting no change. A defect's shift of the barrier had the measured sign in 9 of 9 cases in HSE06, as a median over sites, though 7 of those medians were under 0.1 eV. No formation energy or size of a shift was checked. Where this model's barriers differ from a real gate's, a defect inside the oxide can take another charge there, and its energy differs by about its charge times that. In r²SCAN, doubling the cell's area (at one k-point) lowered the formation energies of charged defects inside the oxide by 0.07 to 0.21 eV in HfO₂ (four cases, averaging 3.5% of their mean size) and by 0.4 to 0.5 eV in SiO₂ (three, 23%). It moved two in amorphous Al₂O₃ by −0.1 and +0.7 eV, the second of which had rebuilt the small cell's glass, and two at an interface by up to 0.06 eV. A harder search, from other random starts, agreed within 0.02 eV in 22 of 23 sampled cases, and lowered one O vacancy in a glass by 1.4 eV (23%). Both used only PET-MAD. Further starts from another learned potential lowered 5 of 50 cases by over 0.1 eV, by a median of 0.4 eV (19%) and up to 4.8, and the method says whether this case had those. No search annealed, so a lower form can still be missed, above all in a glass.", "notes": ["In HSE06 and r²SCAN the bonding also changed over 5 Å from the defect (11 bonds), which is particular to this model, and the bands' shifts include that dipole."], "conventions": "A formation energy exchanges atoms with fcc Al and hcp Hf. A solid element has its r²SCAN structure and no spin, and a hybrid's energy for a metal is a doubtful zero. Edges and peaks count from the Fermi level, and the near atoms' places from the defect, with z rising through the oxide from interface 1 to 2. The barrier runs from the Fermi level to the oxide's conduction edge, and HSE06's is for its own relaxed stack. The bands' shift fades towards a far electrode because the two are shorted. A peak is one in the density of Kohn–Sham states on the oxide's atoms near the defect, between −5 and +2.8 eV, and isn't a charge transition level. An orbital of both spins that lay wholly on those atoms would count as two states. The defect's charge state counts from the clean site, and is inferred from the count of electrons, the spin and the electrode's gain of Bader electrons, where those agree. Other charge states are given if they were found within 0.7 eV in r²SCAN, or 0.35 in HSE06. The electrode's gain is a tenth to four fifths of the charge, since the oxide's polarisation offsets part of it, and its outer layer can take part.", "the_site_in_the_clean_stack_in_r²SCAN": [{"atom": "Hf220", "bonds_angstrom": ["O 2.05", "O 2.12", "O 2.14", "O 2.15", "O 2.16", "O 2.16", "O 2.32"], "bader_charge": 2.69}], "formation_energy_eV": {"HSE06": 0.43, "LAK": 0.08, "r²SCAN": 0.37}, "inferred_charge_state": {"HSE06": "−1", "LAK": "−1", "r²SCAN": "−1"}, "agreement_of_the_functionals": {"formation_energy": "the same sign in all, with a spread of 0.35 eV, or 119% of its mean size"}, "relaxed_structure": {"HSE06": {"bonds_angstrom": {"Al312": {"O211": 1.79, "O188": 1.81, "O157": 1.83, "O207": 1.84, "O189": 1.97}}, "new_bonds_between_host_atoms_angstrom": {"Hf136–O194": 2.31, "Hf137–O178": 2.33, "Hf148–O198": 2.36, "O150–Si275": 1.63, "O154–Hf227": 2.6, "Hf163–O191": 2.4, "O166–Hf205": 2.62, "O179–Hf199": 2.65, "Hf200–O202": 2.32, "O211–Hf218": 2.68}, "broken_bonds_angstrom": {"N111–Hf199": 3.31, "Hf133–O141": 3.23, "Hf136–O142": 3.16, "Hf149–O198": 3.48, "O183–Hf200": 2.98, "O188–Si275": 4.14, "O191–Hf195": 3.15, "O192–Hf204": 3.23, "O203–Hf227": 3.49}, "largest_move_of_a_host_atom_angstrom": {"within 5 Å": 2.66, "beyond": 0.69}, "near_atoms_angstrom": {"Al312": [0.0, 0.0, 0.0], "O211": [-0.07, -1.08, -1.42], "O188": [-0.61, -1.0, 1.38], "O157": [1.79, -0.39, 0.1], "O207": [0.46, 1.68, 0.59], "O189": [-1.85, 0.63, -0.23], "Hf229": [-2.48, -0.12, 1.56], "Hf163": [1.97, -1.89, -1.31], "Hf226": [2.68, 1.21], "O247": [-2.03, -2.47, -0.24], "O168": [-1.16, 1.12, 2.79], "Hf218": [-2.74, -0.92, -1.52], "O184": [0.41, 2.16, -2.49], "O198": [0.69, -3.35, -0.2], "O134": [1.83, -0.37, -2.89], "O144": [2.33, 2.39, -0.91], "O209": [-1.7, 0.07, -3.01]}}, "r²SCAN": {"bonds_angstrom": {"Al312": {"O211": 1.78, "O188": 1.81, "O207": 1.83, "O157": 1.84, "O189": 1.97}}, "new_bonds_between_host_atoms_angstrom": {"Hf137–O178": 2.32, "Hf148–O198": 2.35, "O150–Si275": 1.63, "O154–Hf227": 2.54, "Hf163–O191": 2.4, "O166–Hf205": 2.64, "O179–Hf199": 2.62, "Hf200–O202": 2.26, "Hf204–O209": 2.78, "O211–Hf218": 2.64}, "broken_bonds_angstrom": {"N111–Hf199": 3.31, "Hf133–O141": 3.24, "Hf136–O142": 3.34, "Hf143–O211": 2.87, "Hf149–O198": 3.47, "O183–Hf200": 3.02, "O188–Si275": 4.14, "O191–Hf195": 3.13, "O192–Hf204": 3.26, "O203–Hf227": 3.5}, "largest_move_of_a_host_atom_angstrom": {"within 5 Å": 2.71, "beyond": 0.69}}}, "other_minima_without_the_electronic_search": {"HSE06": [{"eV_higher": 0.11, "bonded_to": "five O"}], "r²SCAN": [{"eV_higher": 0.19, "bonded_to": "five O"}, {"eV_higher": 1.13, "bonded_to": "five O"}]}, "electrons": {"HSE06": {"oxide_edges_nearest_the_defect_in_the_clean_stack_eV": {"valence": -4.38}, "those_edges_as_the_layer_of_defects_shifts_them_eV": {"valence": -4.43, "conduction": 1.13}, "peaks_that_it_adds_in_that_gap": [{"eV": -4.17, "state": "filled", "states_on_the_near_atoms": 2.0, "mostly_on": ["O211", "O134", "O209"]}], "bader_electrons_gained_by_the_electrode": -0.5, "bader_charges": {"Al312": 2.58, "O211": -1.5, "O188": -1.45, "O157": -1.46, "O207": -1.5, "O189": -1.46}, "their_changes_from_the_clean_stack": {"O211": -0.13, "O188": 0.09, "O157": -0.11, "O207": -0.09, "O189": -0.06}, "spin_on_the_near_atoms_muB": 0.0, "shift_of_the_oxide's_bands_eV_by_distance_from_that_interface": {"5 Å": 0.21, "8 Å": 0.03, "12 Å": -0.09, "15 Å": -0.01, "19 Å": -0.01}}, "LAK": {"oxide_edges_nearest_the_defect_in_the_clean_stack_eV": {"valence": -3.74}, "those_edges_as_the_layer_of_defects_shifts_them_eV": {"valence": -3.79, "conduction": 0.79}, "peaks_that_it_adds_in_that_gap": [{"eV": -3.56, "state": "filled", "states_on_the_near_atoms": 1.7, "mostly_on": ["O211", "O134", "O209"]}], "bader_electrons_gained_by_the_electrode": -0.52, "bader_charges": {"Al312": 2.59, "O211": -1.51, "O188": -1.45, "O207": -1.51, "O157": -1.46, "O189": -1.47}, "their_changes_from_the_clean_stack": {"O211": -0.13, "O188": 0.1, "O207": -0.1, "O157": -0.12, "O189": -0.07}, "spin_on_the_near_atoms_muB": 0.0, "shift_of_the_oxide's_bands_eV_by_distance_from_that_interface": {"5 Å": 0.16, "8 Å": 0.01, "12 Å": -0.07, "15 Å": -0.01, "19 Å": -0.01}}, "r²SCAN": {"oxide_edges_nearest_the_defect_in_the_clean_stack_eV": {"valence": -3.6}, "those_edges_as_the_layer_of_defects_shifts_them_eV": {"valence": -3.65, "conduction": 0.79}, "peaks_that_it_adds_in_that_gap": [{"eV": -3.39, "state": "filled", "states_on_the_near_atoms": 1.8, "mostly_on": ["O211", "O134", "O209"]}], "bader_electrons_gained_by_the_electrode": -0.49, "bader_charges": {"Al312": 2.59, "O211": -1.49, "O188": -1.43, "O207": -1.49, "O157": -1.44, "O189": -1.45}, "their_changes_from_the_clean_stack": {"O211": -0.14, "O188": 0.1, "O207": -0.1, "O157": -0.12, "O189": -0.07}, "spin_on_the_near_atoms_muB": 0.0, "shift_of_the_oxide's_bands_eV_by_distance_from_that_interface": {"5 Å": 0.17, "8 Å": 0.0, "12 Å": -0.07, "15 Å": -0.01, "19 Å": -0.01}}}, "run_times": ["search of the defect's forms with the learned potential PET-MAD (311 atoms): 631 s on 16 vCPUs (AMD EPYC).", "relaxation with r²SCAN, 2 runs (311 atoms): 142 to 1,563 s each on 16 vCPUs (AMD EPYC, AMD EPYC 9755).", "single point with r²SCAN, 5 runs (311 atoms): 472 to 1,882 s each on 32 vCPUs (AMD EPYC, AMD EPYC 9755).", "relaxation with r²SCAN, 7 runs (311 atoms): 455 to 3,199 s each on 32 vCPUs (AMD EPYC 9755, Intel Xeon).", "relaxations with a learned potential, and not DFT (311 atoms): 14 s on one shared H100.", "single point with HSE06, 3 runs (311 atoms): 281 to 339 s each on one H100.", "relaxation with HSE06 (311 atoms): 56 s on one H100.", "single point with HSE06 (311 atoms): 262 s on one H200.", "relaxation with HSE06, 2 runs (311 atoms): 2,031 to 2,223 s each on 60 vCPUs (AMD EPYC).", "relaxation with HSE06 (311 atoms): 2,136 s on 32 vCPUs (AMD EPYC).", "single point with LAK, 3 runs (311 atoms): 738 to 3,430 s each on 32 vCPUs (AMD EPYC, AMD EPYC 9755, Intel Xeon)."]}